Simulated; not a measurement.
{"formula": "VMoP2", "space_group": "P-3m1", "property": "electric field gradients and quadrupole couplings", "method": {"name": "r²SCAN", "program": "dft", "known_error": "In our tests on 74 crystals, 83 quadrupole couplings of various elements lay typically 10% from the measured ones, and within 25% four times in five, though small ones can be far off."}, "notes": ["The gradients are for atoms at rest. Vzz is the tensor's principal value of largest size. A coupling is the size of eQVzz/h, for the isotope's tabulated quadrupole moment Q (Stone, IAEA, INDC(NDS)-0833, 2021)."], "caution": "Some of these results are doubtful; see the notes after them.", "values": {"sites": {"V": {"Vzz_1e21_V_per_m2": -1.87, "asymmetry": 0.0, "Vzz_axis": "along c", "isotope": "51V", "quadrupole_coupling_size_MHz": 2.35, "highest_NQR_line_MHz": 0.504}, "Mo": {"Vzz_1e21_V_per_m2": -3.62, "asymmetry": 0.0, "isotope": "95Mo", "quadrupole_coupling_size_MHz": 1.93, "highest_NQR_line_MHz": 0.578}, "P": {"Vzz_1e21_V_per_m2": -2.13, "asymmetry": 0.0}}}, "structure": {"cell": {"a": 3.175, "c": 6.326}, "sites": [["V", "1a", 0, 0, 0], ["Mo", "1b", 0, 0, 0.5], ["P", "2d", "1/3", "2/3", 0.2409]], "relaxed_in": "r²SCAN", "starting_structure": "a calculated one from the Alexandria database"}, "ground_state": {"method": "r²SCAN", "program": "dft", "energy_above_hull_meV_per_atom": 25, "magnetic_order": "none"}, "notes_on_the_results": {"notes": ["By Löwdin's projections, V's d orbitals hold 4.15 electrons, and dxy + dx²−y² − (dxz + dyz)/2 − dz² is −0.05, with z along the axis of Vzz. These counts move charge from anions to cations, so they compare only between sites with like neighbours, and to about 0.03 electron. A positive imbalance makes Vzz more positive, but uneven p orbitals, which aren't counted, often outweigh it.", "At Mo and P, a coarser mesh of k-points may change the gradient by up to a quarter, or by 0.04 × 10²¹ V/m² where it is small.", "The remaining notes are on the crystal's structure and ground state.", "The crystal lies 25 meV per atom above another structure of this formula, one from our own calculations in space group P6_3/mmc."]}, "run_times": {"this_property": ["r²SCAN single point with electric field gradients, 2 runs (4 atoms): 7 s (8,775 k-points) and 13 s (22,050 k-points) on 16 vCPUs (AMD EPYC).", "r²SCAN single point (4 atoms, 4,356 k-points): 20 s on 4 vCPUs (AMD EPYC).", "Together these used 6.7 vCPU-minutes."]}}